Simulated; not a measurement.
{"material": "amorphous Hf₀.₉Mg₀.₁O₁.₉ on GaN", "family": "amorphous insulators on GaN and silicon carbide", "design": {"channel": "GaN", "host": "Hf", "guest": "Mg", "share": 0.1, "nitrogen": 0}, "what": "one periodic stack of amorphous Hf₀.₉Mg₀.₁O₁.₉ and GaN(0001), with two interfaces", "formula": "Ga120Hf33Mg4H18N120O79", "method": "Quenched from the melt with the learned potential PET-MAD, and partly relaxed in r²SCAN with the channel's inner planes held. The barriers use this stack's line-up, HSE06 edges for the channel, and dielectric-dependent PBE0 edges for the vibrating glass. The channel is two mirrored halves, whose backs are capped with hydrogen and face each other across a gap.", "check_against_measurements": {"summary": "Barriers for holes were compared with 18 photoemission values from three groups, mostly of simple oxides on GaN. A change of insulator within one group's values was 0.63 eV off, against 1.03 eV for predicting no change, but among the metal oxides alone it was hardly better than predicting no change. Barriers for electrons failed the same check (1.6 eV off, no better than no change), and oxynitrides, the interface's own dipole and the other properties are unchecked.", "properties": {"barrier for holes": {"bar": "missed, with an error in a change of 0.63 eV, where 0.5 was allowed and predicting no change gives 1.03", "least_change_taken_as_resolved": "0.65 eV"}}, "failed": {"barrier for electrons": "an error in a change of 1.63 eV, against a bar of 0.50 and 1.60 for predicting no change"}}, "known_limit": "Against 12 measured cases on GaN and SiC, ten of this method's conduction edges were within about 0.8 eV, as often high as low. MgO's was about 3 eV too low, and that of an oxide of Al and Ti 1.5 eV too high. So a change in the barrier for electrons between insulators was no better than predicting none.", "caveats": ["By our own rule, a cell is partly crystallised if its cations' strongest Bragg peak is over half a perfect crystal's. Glassy ones have 0.15 to 0.4 of it, and some lie between.", "The hybrid's gaps of these glasses can miss those of real films by about 2 eV either way. Silica's is 9.9 eV against a measured 8.9 (Afanas'ev and Stesmans, 2000), and MgO's barriers on GaN are 2.3 eV for holes and 0.1 for electrons, against a measured 1.2 and 2.8 (Supardan and colleagues, 2019)."], "against_photoemission": "This very pair wasn't compared. In the check's HfO₂ on GaN, the barrier for holes is 0.31 eV above the median of 2 series of measurements (whose values span 1.3 eV). This design may miss by another amount.", "quench_ps": 13.8, "partly_crystallised": false, "strongest_bragg_peak_of_the_cations": 0.39, "barriers_ev": {"electrons": 1.756, "holes": 1.081}, "r2scan_gap_at_one_k_point_ev": 2.315, "largest_force_left_ev_angstrom": 0.366, "structure_from_learned_potential": {"lattice_angstrom": [[9.567, 5.524, 0.0], [-9.567, 5.524, 0.0], [0.0, 0.0, 44.341]], "sites_fractional": [["Ga", 0.002, 0.4978, 0.6323], ["Ga", 0.1696, 0.8346, 0.6338], ["Ga", 0.9956, 0.0052, 0.6259], ["Ga", 0.1654, 0.3301, 0.6323], ["Ga", 0.3327, 0.6634, 0.6342], ["Ga", 0.3359, 0.1649, 0.6324], ["Ga", 0.4984, 0.4958, 0.633], ["Ga", 0.6676, 0.8297, 0.6318], ["Ga", 0.5001, 0.9965, 0.6335], ["Ga", 0.6678, 0.3307, 0.6334], ["Ga", 0.8322, 0.6607, 0.6326], ["Ga", 0.8337, 0.165, 0.6329], ["N", 0.1687, 0.668, 0.6192], ["N", 0.3351, 0.9986, 0.6185], ["N", 0.1751, 0.1706, 0.6163], ["N", 0.3339, 0.4994, 0.6186], ["N", 0.4988, 0.8293, 0.619], ["N", 0.5013, 0.3312, 0.6186], ["N", 0.6658, 0.6619, 0.6183], ["N", 0.8236, 0.997, 0.6158], ["N", 0.6642, 0.1634, 0.619], ["N", 0.8343, 0.4961, 0.618], ["N", 0.9997, 0.8325, 0.6193], ["N", 0.0007, 0.3319, 0.6176], ["Ga", 0.1673, 0.6669, 0.5747], ["Ga", 0.3338, 0.9999, 0.5744], ["Ga", 0.1696, 0.169, 0.573], ["Ga", 0.3335, 0.5003, 0.5745], ["Ga", 0.4996, 0.8327, 0.5747], ["Ga", 0.5004, 0.3332, 0.5744], ["Ga", 0.6664, 0.6659, 0.5742], ["Ga", 0.8306, 0.9999, 0.5728], ["Ga", 0.6662, 0.1662, 0.5748], ["Ga", 0.8332, 0.4989, 0.5742], ["Ga", 0.0002, 0.832, 0.5742], ["Ga", 0.0001, 0.3331, 0.5741], ["N", 0.0, 0.5, 0.5598], ["N", 0.1667, 0.8333, 0.5598], ["N", 0.0, 0.0, 0.5598], ["N", 0.1667, 0.3333, 0.5598], ["N", 0.3333, 0.6667, 0.5598], ["N", 0.3333, 0.1667, 0.5598], ["N", 0.5, 0.5, 0.5598], ["N", 0.6667, 0.8333, 0.5598], ["N", 0.5, 0.0, 0.5598], ["N", 0.6667, 0.3333, 0.5598], ["N", 0.8333, 0.6667, 0.5598], ["N", 0.8333, 0.1667, 0.5598], ["Ga", 0.0, 0.5, 0.5156], ["Ga", 0.1667, 0.8333, 0.5156], ["Ga", 0.0, 0.0, 0.5156], ["Ga", 0.1667, 0.3333, 0.5156], ["Ga", 0.3333, 0.6667, 0.5156], ["Ga", 0.3333, 0.1667, 0.5156], ["Ga", 0.5, 0.5, 0.5156], ["Ga", 0.6667, 0.8333, 0.5156], ["Ga", 0.5, 0.0, 0.5156], ["Ga", 0.6667, 0.3333, 0.5156], ["Ga", 0.8333, 0.6667, 0.5156], ["Ga", 0.8333, 0.1667, 0.5156], ["N", 0.1667, 0.6667, 0.5012], ["N", 0.3333, 1.0, 0.5012], ["N", 0.1667, 0.1667, 0.5012], ["N", 0.3333, 0.5, 0.5012], ["N", 0.5, 0.8333, 0.5012], ["N", 0.5, 0.3333, 0.5012], ["N", 0.6667, 0.6667, 0.5012], ["N", 0.8333, 1.0, 0.5012], ["N", 0.6667, 0.1667, 0.5012], ["N", 0.8333, 0.5, 0.5012], ["N", 0.0, 0.8333, 0.5012], ["N", 1.0, 0.3333, 0.5012], ["Ga", 0.1667, 0.6667, 0.457], ["Ga", 0.3333, 1.0, 0.457], ["Ga", 0.1667, 0.1667, 0.457], ["Ga", 0.3333, 0.5, 0.457], ["Ga", 0.5, 0.8333, 0.457], ["Ga", 0.5, 0.3333, 0.457], ["Ga", 0.6667, 0.6667, 0.457], ["Ga", 0.8333, 1.0, 0.457], ["Ga", 0.6667, 0.1667, 0.457], ["Ga", 0.8333, 0.5, 0.457], ["Ga", 0.0, 0.8333, 0.457], ["Ga", 1.0, 0.3333, 0.457], ["N", 0.0, 0.5, 0.4426], ["N", 0.1667, 0.8333, 0.4426], ["N", 0.0, 0.0, 0.4426], ["N", 0.1667, 0.3333, 0.4426], ["N", 0.3333, 0.6667, 0.4426], ["N", 0.3333, 0.1667, 0.4426], ["N", 0.5, 0.5, 0.4426], ["N", 0.6667, 0.8333, 0.4426], ["N", 0.5, 0.0, 0.4426], ["N", 0.6667, 0.3333, 0.4426], ["N", 0.8333, 0.6667, 0.4426], ["N", 0.8333, 0.1667, 0.4426], ["Ga", 0.0, 0.5, 0.3985], ["Ga", 0.1667, 0.8333, 0.3985], ["Ga", 0.0, 0.0, 0.3985], ["Ga", 0.1667, 0.3333, 0.3985], ["Ga", 0.3333, 0.6667, 0.3985], ["Ga", 0.3333, 0.1667, 0.3985], ["Ga", 0.5, 0.5, 0.3985], ["Ga", 0.6667, 0.8333, 0.3985], ["Ga", 0.5, 0.0, 0.3985], ["Ga", 0.6667, 0.3333, 0.3985], ["Ga", 0.8333, 0.6667, 0.3985], ["Ga", 0.8333, 0.1667, 0.3985], ["N", 0.1667, 0.6667, 0.384], ["N", 0.3333, 1.0, 0.384], ["N", 0.1667, 0.1667, 0.384], ["N", 0.3333, 0.5, 0.384], ["N", 0.5, 0.8333, 0.384], ["N", 0.5, 0.3333, 0.384], ["N", 0.6667, 0.6667, 0.384], ["N", 0.8333, 1.0, 0.384], ["N", 0.6667, 0.1667, 0.384], ["N", 0.8333, 0.5, 0.384], ["N", 0.0, 0.8333, 0.384], ["N", 1.0, 0.3333, 0.384], ["H", 0.3333, 1.0, 0.361], ["H", 0.1667, 0.1667, 0.361], ["H", 0.3333, 0.5, 0.361], ["H", 0.5, 0.8333, 0.361], ["H", 0.6667, 0.6667, 0.361], ["H", 0.6667, 0.1667, 0.361], ["H", 0.8333, 0.5, 0.361], ["H", 0.0, 0.8333, 0.361], ["H", 1.0, 0.3333, 0.361], ["Ga", 0.9958, 0.504, 0.0018], ["Ga", 0.166, 0.8345, 0.0003], ["Ga", 0.9945, 0.9959, 0.9978], ["Ga", 0.1628, 0.3292, 0.9995], ["Ga", 0.3296, 0.6667, 0.9997], ["Ga", 0.3312, 0.1648, 0.0044], ["Ga", 0.4973, 0.4976, 1.0], ["Ga", 0.663, 0.8306, 0.9997], ["Ga", 0.5009, 0.9983, 0.0008], ["Ga", 0.666, 0.3367, 0.0001], ["Ga", 0.8323, 0.6682, 0.9996], ["Ga", 0.8385, 0.1697, 0.9987], ["N", 0.1673, 0.6692, 0.0153], ["N", 0.3346, 0.9983, 0.0153], ["N", 0.1602, 0.162, 0.0146], ["N", 0.3302, 0.4988, 0.013], ["N", 0.4978, 0.8309, 0.0144], ["N", 0.499, 0.3336, 0.0154], ["N", 0.6624, 0.665, 0.0143], ["N", 0.8296, 0.9992, 0.0137], ["N", 0.6683, 0.1682, 0.013], ["N", 0.8283, 0.5014, 0.0156], ["N", 0.9993, 0.8333, 0.0138], ["N", 0.0014, 0.3373, 0.0142], ["Ga", 0.1673, 0.6673, 0.0588], ["Ga", 0.3335, 0.9989, 0.0592], ["Ga", 0.1646, 0.1656, 0.0586], ["Ga", 0.3329, 0.4999, 0.058], ["Ga", 0.4999, 0.8328, 0.0585], ["Ga", 0.501, 0.3342, 0.0592], ["Ga", 0.6663, 0.6665, 0.0583], ["Ga", 0.8331, 1.0, 0.0579], ["Ga", 0.6675, 0.1673, 0.0579], ["Ga", 0.8325, 0.5005, 0.059], ["Ga", 0.9998, 0.8334, 0.0581], ["Ga", 0.0003, 0.3338, 0.0584], ["N", 0.0, 0.5, 0.073], ["N", 0.1667, 0.8333, 0.073], ["N", 0.0, 0.0, 0.073], ["N", 0.1667, 0.3333, 0.073], ["N", 0.3333, 0.6667, 0.073], ["N", 0.3333, 0.1667, 0.073], ["N", 0.5, 0.5, 0.073], ["N", 0.6667, 0.8333, 0.073], ["N", 0.5, 0.0, 0.073], ["N", 0.6667, 0.3333, 0.073], ["N", 0.8333, 0.6667, 0.073], ["N", 0.8333, 0.1667, 0.073], ["Ga", 0.0, 0.5, 0.1171], ["Ga", 0.1667, 0.8333, 0.1171], ["Ga", 0.0, 0.0, 0.1171], ["Ga", 0.1667, 0.3333, 0.1171], ["Ga", 0.3333, 0.6667, 0.1171], ["Ga", 0.3333, 0.1667, 0.1171], ["Ga", 0.5, 0.5, 0.1171], ["Ga", 0.6667, 0.8333, 0.1171], ["Ga", 0.5, 0.0, 0.1171], ["Ga", 0.6667, 0.3333, 0.1171], ["Ga", 0.8333, 0.6667, 0.1171], ["Ga", 0.8333, 0.1667, 0.1171], ["N", 0.1667, 0.6667, 0.1316], ["N", 0.3333, 1.0, 0.1316], ["N", 0.1667, 0.1667, 0.1316], ["N", 0.3333, 0.5, 0.1316], ["N", 0.5, 0.8333, 0.1316], ["N", 0.5, 0.3333, 0.1316], ["N", 0.6667, 0.6667, 0.1316], ["N", 0.8333, 1.0, 0.1316], ["N", 0.6667, 0.1667, 0.1316], ["N", 0.8333, 0.5, 0.1316], ["N", 0.0, 0.8333, 0.1316], ["N", 1.0, 0.3333, 0.1316], ["Ga", 0.1667, 0.6667, 0.1757], ["Ga", 0.3333, 1.0, 0.1757], ["Ga", 0.1667, 0.1667, 0.1757], ["Ga", 0.3333, 0.5, 0.1757], ["Ga", 0.5, 0.8333, 0.1757], ["Ga", 0.5, 0.3333, 0.1757], ["Ga", 0.6667, 0.6667, 0.1757], ["Ga", 0.8333, 1.0, 0.1757], ["Ga", 0.6667, 0.1667, 0.1757], ["Ga", 0.8333, 0.5, 0.1757], ["Ga", 0.0, 0.8333, 0.1757], ["Ga", 1.0, 0.3333, 0.1757], ["N", 0.0, 0.5, 0.1902], ["N", 0.1667, 0.8333, 0.1902], ["N", 0.0, 0.0, 0.1902], ["N", 0.1667, 0.3333, 0.1902], ["N", 0.3333, 0.6667, 0.1902], ["N", 0.3333, 0.1667, 0.1902], ["N", 0.5, 0.5, 0.1902], ["N", 0.6667, 0.8333, 0.1902], ["N", 0.5, 0.0, 0.1902], ["N", 0.6667, 0.3333, 0.1902], ["N", 0.8333, 0.6667, 0.1902], ["N", 0.8333, 0.1667, 0.1902], ["Ga", 0.0, 0.5, 0.2343], ["Ga", 0.1667, 0.8333, 0.2343], ["Ga", 0.0, 0.0, 0.2343], ["Ga", 0.1667, 0.3333, 0.2343], ["Ga", 0.3333, 0.6667, 0.2343], ["Ga", 0.3333, 0.1667, 0.2343], ["Ga", 0.5, 0.5, 0.2343], ["Ga", 0.6667, 0.8333, 0.2343], ["Ga", 0.5, 0.0, 0.2343], ["Ga", 0.6667, 0.3333, 0.2343], ["Ga", 0.8333, 0.6667, 0.2343], ["Ga", 0.8333, 0.1667, 0.2343], ["N", 0.1667, 0.6667, 0.2487], ["N", 0.3333, 1.0, 0.2487], ["N", 0.1667, 0.1667, 0.2487], ["N", 0.3333, 0.5, 0.2487], ["N", 0.5, 0.8333, 0.2487], ["N", 0.5, 0.3333, 0.2487], ["N", 0.6667, 0.6667, 0.2487], ["N", 0.8333, 1.0, 0.2487], ["N", 0.6667, 0.1667, 0.2487], ["N", 0.8333, 0.5, 0.2487], ["N", 0.0, 0.8333, 0.2487], ["N", 1.0, 0.3333, 0.2487], ["H", 0.3333, 1.0, 0.2717], ["H", 0.1667, 0.1667, 0.2717], ["H", 0.3333, 0.5, 0.2717], ["H", 0.5, 0.8333, 0.2717], ["H", 0.6667, 0.6667, 0.2717], ["H", 0.6667, 0.1667, 0.2717], ["H", 0.8333, 0.5, 0.2717], ["H", 0.0, 0.8333, 0.2717], ["H", 1.0, 0.3333, 0.2717], ["O", 0.8432, 0.1982, 0.673], ["O", 0.4837, 0.1569, 0.8061], ["O", 0.9288, 0.8576, 0.7048], ["O", 0.0063, 0.5179, 0.6739], ["O", 0.6746, 0.3539, 0.9581], ["O", 0.4116, 0.6662, 0.8983], ["Hf", 0.4988, 0.3229, 0.7036], ["Hf", 0.48, 0.1981, 0.8755], ["O", 0.3483, 0.8143, 0.7271], ["Hf", 0.7183, 0.6956, 0.7041], ["O", 0.4898, 0.1651, 0.7256], ["O", 0.503, 0.9946, 0.9578], ["Hf", 0.0106, 0.2658, 0.9226], ["O", 0.6729, 0.9701, 0.7291], ["O", 0.3213, 0.6838, 0.9573], ["O", 0.3299, 0.1473, 0.676], ["O", 0.7256, 0.694, 0.9035], ["Hf", 0.4868, 0.8194, 0.9285], ["O", 0.1029, 0.5914, 0.8485], ["Hf", 0.677, 0.3272, 0.8129], ["O", 0.1811, 0.8583, 0.6761], ["O", 0.2776, 0.3925, 0.8411], ["O", 0.8064, 0.6253, 0.6735], ["Hf", 0.0696, 0.2638, 0.8307], ["O", 0.6675, 0.9447, 0.9069], ["Hf", 0.215, 0.7934, 0.8631], ["O", 0.9246, 0.0695, 0.9029], ["Mg", 0.1611, 0.6739, 0.6992], ["O", 0.6656, 0.8139, 0.6739], ["O", 0.0687, 0.0029, 0.7761], ["Hf", 0.0032, 0.3964, 0.7674], ["O", 0.639, 0.818, 0.9571], ["O", 0.6511, 0.1794, 0.8533], ["O", 0.1343, 0.0961, 0.8296], ["O", 0.539, 0.1446, 0.9118], ["O", 0.1633, 0.3025, 0.9576], ["O", 0.3576, 0.0177, 0.8515], ["O", 0.3474, 0.3436, 0.7277], ["O", 0.8617, 0.1965, 0.9575], ["Mg", 0.6995, 0.203, 0.9387], ["Hf", 0.7454, 0.0321, 0.7704], ["Hf", 0.3353, 0.7576, 0.7823], ["O", 0.4855, 0.969, 0.6757], ["O", 0.8327, 0.5015, 0.8413], ["O", 0.5322, 0.5834, 0.8451], ["Hf", 0.351, 0.0213, 0.9351], ["O", 0.7729, 0.4813, 0.8979], ["Hf", 0.7054, 0.5762, 0.8645], ["O", 0.5676, 0.3656, 0.8489], ["O", 0.709, 0.1612, 0.796], ["O", 0.1298, 0.6019, 0.7805], ["O", 0.1666, 0.3609, 0.6737], ["O", 0.0945, 0.8257, 0.8337], ["Hf", 0.102, 0.0142, 0.689], ["Hf", 0.9968, 0.6146, 0.8119], ["O", 0.1893, 0.8542, 0.958], ["O", 0.662, 0.3388, 0.6753], ["Hf", 0.5298, 0.0067, 0.8242], ["Hf", 0.7854, 0.0911, 0.8726], ["O", 0.8036, 0.6777, 0.9587], ["Hf", 0.9985, 0.821, 0.7468], ["O", 0.6321, 0.93, 0.8466], ["O", 0.4314, 0.627, 0.7914], ["O", 0.9488, 0.1872, 0.7564], ["O", 0.5959, 0.4525, 0.7944], ["O", 0.188, 0.981, 0.728], ["O", 0.9718, 0.3539, 0.811], ["Hf", 0.9449, 0.4646, 0.8816], ["O", 0.3337, 0.1591, 0.9626], ["Mg", 0.7441, 0.5615, 0.7668], ["O", 0.9938, 0.6523, 0.7256], ["Mg", 0.6163, 0.7699, 0.8216], ["O", 0.0586, 0.6856, 0.8961], ["O", 0.7796, 0.8967, 0.7929], ["O", 0.9936, 0.3034, 0.8678], ["O", 0.2199, 0.3392, 0.9025], ["O", 0.3321, 0.6612, 0.6771], ["O", 0.4766, 0.4708, 0.675], ["Hf", 0.3276, 0.4916, 0.7031], ["O", 0.3252, 0.2374, 0.7853], ["O", 0.8427, 0.4562, 0.7819], ["O", 0.3081, 0.1386, 0.9051], ["O", 0.826, 0.2602, 0.9039], ["O", 0.2651, 0.8978, 0.7814], ["Hf", 0.8069, 0.8811, 0.9282], ["O", 0.0009, 0.0735, 0.6632], ["Hf", 0.3268, 0.3021, 0.9345], ["Hf", 0.1669, 0.206, 0.7577], ["O", 0.4943, 0.4213, 0.9009], ["O", 0.674, 0.4883, 0.7229], ["O", 0.5133, 0.658, 0.7191], ["O", 0.3274, 0.8547, 0.9073], ["O", 0.8033, 0.7556, 0.8421], ["Hf", 0.2711, 0.052, 0.8066], ["O", 0.9312, 0.7294, 0.7886], ["O", 0.5375, 0.9076, 0.7849], ["O", 0.9577, 0.9721, 0.9574], ["O", 0.489, 0.4675, 0.9575], ["O", 0.0839, 0.1517, 0.7157], ["Hf", 0.5288, 0.8375, 0.7021], ["O", 0.349, 0.7989, 0.8278], ["O", 0.0798, 0.4757, 0.9144], ["O", 0.9937, 0.5567, 0.9631], ["O", 0.8842, 0.3515, 0.7263], ["O", 0.1536, 0.4487, 0.7278], ["Hf", 0.4105, 0.4473, 0.8045], ["Hf", 0.6794, 0.5157, 0.9346], ["Hf", 0.3801, 0.4964, 0.879], ["O", 0.1791, 0.3547, 0.7855], ["Hf", 0.3566, 0.9889, 0.7079], ["O", 0.7844, 0.7336, 0.7462], ["Hf", 0.8424, 0.4778, 0.7008], ["Hf", 0.9452, 0.9175, 0.8182], ["O", 0.9009, 0.0696, 0.8378], ["Hf", 0.142, 0.6655, 0.9359], ["Hf", 0.9906, 0.2645, 0.7023]]}, "structure_after_r2scan": {"lattice_angstrom": [[9.567, 5.524, 0.0], [-9.567, 5.524, 0.0], [0.0, 0.0, 44.341]], "sites_fractional": [["Ga", 0.0024, 0.5004, 0.6319], ["Ga", 0.1687, 0.8352, 0.6327], ["Ga", 0.9946, 0.0062, 0.6269], ["Ga", 0.1633, 0.3298, 0.6333], ["Ga", 0.3315, 0.6622, 0.634], ["Ga", 0.3359, 0.1647, 0.6326], ["Ga", 0.4978, 0.4954, 0.6331], ["Ga", 0.6668, 0.8291, 0.6319], ["Ga", 0.5003, 0.9964, 0.6328], ["Ga", 0.6686, 0.3315, 0.6331], ["Ga", 0.8308, 0.661, 0.6327], ["Ga", 0.833, 0.1662, 0.6339], ["N", 0.1695, 0.6691, 0.6185], ["N", 0.3354, 0.9995, 0.618], ["N", 0.1739, 0.1706, 0.6169], ["N", 0.3322, 0.4976, 0.6189], ["N", 0.4981, 0.8283, 0.6188], ["N", 0.5012, 0.3311, 0.6187], ["N", 0.6646, 0.6615, 0.6182], ["N", 0.8236, 0.9982, 0.6163], ["N", 0.6649, 0.1641, 0.6188], ["N", 0.8341, 0.4974, 0.6178], ["N", 0.9982, 0.8335, 0.6192], ["N", 0.0001, 0.3326, 0.6181], ["Ga", 0.1676, 0.667, 0.5744], ["Ga", 0.334, 0.0003, 0.5742], ["Ga", 0.1695, 0.1691, 0.5735], ["Ga", 0.3332, 0.4998, 0.5747], ["Ga", 0.4994, 0.8325, 0.5746], ["Ga", 0.5003, 0.3331, 0.5745], ["Ga", 0.6662, 0.6658, 0.5743], ["Ga", 0.8305, 0.0001, 0.5731], ["Ga", 0.6666, 0.1664, 0.5747], ["Ga", 0.8332, 0.4992, 0.5742], ["Ga", 0.9997, 0.8323, 0.5743], ["Ga", 0.0, 0.333, 0.5744], ["N", 0.0, 0.5, 0.5598], ["N", 0.1667, 0.8333, 0.5598], ["N", 0.0, 0.0, 0.5598], ["N", 0.1667, 0.3333, 0.5598], ["N", 0.3333, 0.6667, 0.5598], ["N", 0.3333, 0.1667, 0.5598], ["N", 0.5, 0.5, 0.5598], ["N", 0.6667, 0.8333, 0.5598], ["N", 0.5, 0.0, 0.5598], ["N", 0.6667, 0.3333, 0.5598], ["N", 0.8333, 0.6667, 0.5598], ["N", 0.8333, 0.1667, 0.5598], ["Ga", 0.0, 0.5, 0.5156], ["Ga", 0.1667, 0.8333, 0.5156], ["Ga", 0.0, 0.0, 0.5156], ["Ga", 0.1667, 0.3333, 0.5156], ["Ga", 0.3333, 0.6667, 0.5156], ["Ga", 0.3333, 0.1667, 0.5156], ["Ga", 0.5, 0.5, 0.5156], ["Ga", 0.6667, 0.8333, 0.5156], ["Ga", 0.5, 0.0, 0.5156], ["Ga", 0.6667, 0.3333, 0.5156], ["Ga", 0.8333, 0.6667, 0.5156], ["Ga", 0.8333, 0.1667, 0.5156], ["N", 0.1667, 0.6667, 0.5012], ["N", 0.3333, 1.0, 0.5012], ["N", 0.1667, 0.1667, 0.5012], ["N", 0.3333, 0.5, 0.5012], ["N", 0.5, 0.8333, 0.5012], ["N", 0.5, 0.3333, 0.5012], ["N", 0.6667, 0.6667, 0.5012], ["N", 0.8333, 1.0, 0.5012], ["N", 0.6667, 0.1667, 0.5012], ["N", 0.8333, 0.5, 0.5012], ["N", 0.0, 0.8333, 0.5012], ["N", 1.0, 0.3333, 0.5012], ["Ga", 0.1667, 0.6667, 0.457], ["Ga", 0.3333, 1.0, 0.457], ["Ga", 0.1667, 0.1667, 0.457], ["Ga", 0.3333, 0.5, 0.457], ["Ga", 0.5, 0.8333, 0.457], ["Ga", 0.5, 0.3333, 0.457], ["Ga", 0.6667, 0.6667, 0.457], ["Ga", 0.8333, 1.0, 0.457], ["Ga", 0.6667, 0.1667, 0.457], ["Ga", 0.8333, 0.5, 0.457], ["Ga", 0.0, 0.8333, 0.457], ["Ga", 1.0, 0.3333, 0.457], ["N", 0.0, 0.5, 0.4426], ["N", 0.1667, 0.8333, 0.4426], ["N", 0.0, 0.0, 0.4426], ["N", 0.1667, 0.3333, 0.4426], ["N", 0.3333, 0.6667, 0.4426], ["N", 0.3333, 0.1667, 0.4426], ["N", 0.5, 0.5, 0.4426], ["N", 0.6667, 0.8333, 0.4426], ["N", 0.5, 0.0, 0.4426], ["N", 0.6667, 0.3333, 0.4426], ["N", 0.8333, 0.6667, 0.4426], ["N", 0.8333, 0.1667, 0.4426], ["Ga", 0.0, 0.5, 0.3985], ["Ga", 0.1667, 0.8333, 0.3985], ["Ga", 0.0, 0.0, 0.3985], ["Ga", 0.1667, 0.3333, 0.3985], ["Ga", 0.3333, 0.6667, 0.3985], ["Ga", 0.3333, 0.1667, 0.3985], ["Ga", 0.5, 0.5, 0.3985], ["Ga", 0.6667, 0.8333, 0.3985], ["Ga", 0.5, 0.0, 0.3985], ["Ga", 0.6667, 0.3333, 0.3985], ["Ga", 0.8333, 0.6667, 0.3985], ["Ga", 0.8333, 0.1667, 0.3985], ["N", 0.1667, 0.6667, 0.384], ["N", 0.3333, 1.0, 0.384], ["N", 0.1667, 0.1667, 0.384], ["N", 0.3333, 0.5, 0.384], ["N", 0.5, 0.8333, 0.384], ["N", 0.5, 0.3333, 0.384], ["N", 0.6667, 0.6667, 0.384], ["N", 0.8333, 1.0, 0.384], ["N", 0.6667, 0.1667, 0.384], ["N", 0.8333, 0.5, 0.384], ["N", 0.0, 0.8333, 0.384], ["N", 1.0, 0.3333, 0.384], ["H", 0.3333, 1.0, 0.361], ["H", 0.1667, 0.1667, 0.361], ["H", 0.3333, 0.5, 0.361], ["H", 0.5, 0.8333, 0.361], ["H", 0.6667, 0.6667, 0.361], ["H", 0.6667, 0.1667, 0.361], ["H", 0.8333, 0.5, 0.361], ["H", 0.0, 0.8333, 0.361], ["H", 1.0, 0.3333, 0.361], ["Ga", 0.9972, 0.5074, 0.0018], ["Ga", 0.1671, 0.837, 0.9998], ["Ga", 0.9954, 0.9979, 0.9984], ["Ga", 0.1643, 0.3312, 0.9996], ["Ga", 0.3308, 0.6689, 0.9998], ["Ga", 0.332, 0.1671, 0.0036], ["Ga", 0.4988, 0.4997, 0.001], ["Ga", 0.6638, 0.8325, 0.9998], ["Ga", 0.5011, 0.0009, 0.0004], ["Ga", 0.6663, 0.3384, 0.9999], ["Ga", 0.8337, 0.6699, 1.0], ["Ga", 0.8391, 0.1718, 0.9988], ["N", 0.169, 0.6723, 0.0154], ["N", 0.3354, 0.001, 0.0151], ["N", 0.1618, 0.1641, 0.0147], ["N", 0.3311, 0.5009, 0.0134], ["N", 0.4988, 0.8338, 0.0143], ["N", 0.4995, 0.3343, 0.0157], ["N", 0.6638, 0.6676, 0.0148], ["N", 0.8302, 0.0011, 0.0139], ["N", 0.6689, 0.1701, 0.0131], ["N", 0.8286, 0.5025, 0.0157], ["N", 0.0006, 0.835, 0.0141], ["N", 0.0028, 0.34, 0.0141], ["Ga", 0.1674, 0.6679, 0.0587], ["Ga", 0.3335, 0.9993, 0.0589], ["Ga", 0.1649, 0.1658, 0.0586], ["Ga", 0.3328, 0.5002, 0.058], ["Ga", 0.5, 0.8333, 0.0584], ["Ga", 0.5009, 0.3339, 0.0591], ["Ga", 0.6665, 0.667, 0.0585], ["Ga", 0.8329, 0.0002, 0.0579], ["Ga", 0.6674, 0.1675, 0.0578], ["Ga", 0.8323, 0.5005, 0.0589], ["Ga", 0.0002, 0.8336, 0.0581], ["Ga", 0.0005, 0.3342, 0.0582], ["N", 0.0, 0.5, 0.073], ["N", 0.1667, 0.8333, 0.073], ["N", 0.0, 0.0, 0.073], ["N", 0.1667, 0.3333, 0.073], ["N", 0.3333, 0.6667, 0.073], ["N", 0.3333, 0.1667, 0.073], ["N", 0.5, 0.5, 0.073], ["N", 0.6667, 0.8333, 0.073], ["N", 0.5, 0.0, 0.073], ["N", 0.6667, 0.3333, 0.073], ["N", 0.8333, 0.6667, 0.073], ["N", 0.8333, 0.1667, 0.073], ["Ga", 0.0, 0.5, 0.1171], ["Ga", 0.1667, 0.8333, 0.1171], ["Ga", 0.0, 0.0, 0.1171], ["Ga", 0.1667, 0.3333, 0.1171], ["Ga", 0.3333, 0.6667, 0.1171], ["Ga", 0.3333, 0.1667, 0.1171], ["Ga", 0.5, 0.5, 0.1171], ["Ga", 0.6667, 0.8333, 0.1171], ["Ga", 0.5, 0.0, 0.1171], ["Ga", 0.6667, 0.3333, 0.1171], ["Ga", 0.8333, 0.6667, 0.1171], ["Ga", 0.8333, 0.1667, 0.1171], ["N", 0.1667, 0.6667, 0.1316], ["N", 0.3333, 1.0, 0.1316], ["N", 0.1667, 0.1667, 0.1316], ["N", 0.3333, 0.5, 0.1316], ["N", 0.5, 0.8333, 0.1316], ["N", 0.5, 0.3333, 0.1316], ["N", 0.6667, 0.6667, 0.1316], ["N", 0.8333, 1.0, 0.1316], ["N", 0.6667, 0.1667, 0.1316], ["N", 0.8333, 0.5, 0.1316], ["N", 0.0, 0.8333, 0.1316], ["N", 1.0, 0.3333, 0.1316], ["Ga", 0.1667, 0.6667, 0.1757], ["Ga", 0.3333, 1.0, 0.1757], ["Ga", 0.1667, 0.1667, 0.1757], ["Ga", 0.3333, 0.5, 0.1757], ["Ga", 0.5, 0.8333, 0.1757], ["Ga", 0.5, 0.3333, 0.1757], ["Ga", 0.6667, 0.6667, 0.1757], ["Ga", 0.8333, 1.0, 0.1757], ["Ga", 0.6667, 0.1667, 0.1757], ["Ga", 0.8333, 0.5, 0.1757], ["Ga", 0.0, 0.8333, 0.1757], ["Ga", 1.0, 0.3333, 0.1757], ["N", 0.0, 0.5, 0.1902], ["N", 0.1667, 0.8333, 0.1902], ["N", 0.0, 0.0, 0.1902], ["N", 0.1667, 0.3333, 0.1902], ["N", 0.3333, 0.6667, 0.1902], ["N", 0.3333, 0.1667, 0.1902], ["N", 0.5, 0.5, 0.1902], ["N", 0.6667, 0.8333, 0.1902], ["N", 0.5, 0.0, 0.1902], ["N", 0.6667, 0.3333, 0.1902], ["N", 0.8333, 0.6667, 0.1902], ["N", 0.8333, 0.1667, 0.1902], ["Ga", 0.0, 0.5, 0.2343], ["Ga", 0.1667, 0.8333, 0.2343], ["Ga", 0.0, 0.0, 0.2343], ["Ga", 0.1667, 0.3333, 0.2343], ["Ga", 0.3333, 0.6667, 0.2343], ["Ga", 0.3333, 0.1667, 0.2343], ["Ga", 0.5, 0.5, 0.2343], ["Ga", 0.6667, 0.8333, 0.2343], ["Ga", 0.5, 0.0, 0.2343], ["Ga", 0.6667, 0.3333, 0.2343], ["Ga", 0.8333, 0.6667, 0.2343], ["Ga", 0.8333, 0.1667, 0.2343], ["N", 0.1667, 0.6667, 0.2487], ["N", 0.3333, 1.0, 0.2487], ["N", 0.1667, 0.1667, 0.2487], ["N", 0.3333, 0.5, 0.2487], ["N", 0.5, 0.8333, 0.2487], ["N", 0.5, 0.3333, 0.2487], ["N", 0.6667, 0.6667, 0.2487], ["N", 0.8333, 1.0, 0.2487], ["N", 0.6667, 0.1667, 0.2487], ["N", 0.8333, 0.5, 0.2487], ["N", 0.0, 0.8333, 0.2487], ["N", 1.0, 0.3333, 0.2487], ["H", 0.3333, 1.0, 0.2717], ["H", 0.1667, 0.1667, 0.2717], ["H", 0.3333, 0.5, 0.2717], ["H", 0.5, 0.8333, 0.2717], ["H", 0.6667, 0.6667, 0.2717], ["H", 0.6667, 0.1667, 0.2717], ["H", 0.8333, 0.5, 0.2717], ["H", 0.0, 0.8333, 0.2717], ["H", 1.0, 0.3333, 0.2717], ["O", 0.84, 0.1953, 0.674], ["O", 0.4853, 0.1746, 0.8159], ["O", 0.9219, 0.8579, 0.7051], ["O", 0.0105, 0.5329, 0.6728], ["O", 0.6735, 0.3562, 0.958], ["O", 0.4021, 0.6746, 0.8979], ["Hf", 0.5055, 0.3224, 0.703], ["Hf", 0.484, 0.1904, 0.8713], ["O", 0.3417, 0.8132, 0.7236], ["Hf", 0.7132, 0.6931, 0.7045], ["O", 0.4947, 0.1652, 0.7255], ["O", 0.505, 0.0033, 0.9575], ["Hf", 0.0135, 0.2694, 0.9231], ["O", 0.6576, 0.9506, 0.7292], ["O", 0.3238, 0.6887, 0.9578], ["O", 0.3326, 0.1473, 0.6761], ["O", 0.7399, 0.7054, 0.904], ["Hf", 0.4877, 0.8266, 0.9286], ["O", 0.0982, 0.581, 0.8489], ["Hf", 0.6984, 0.3251, 0.8138], ["O", 0.178, 0.8607, 0.6745], ["O", 0.2811, 0.3892, 0.8418], ["O", 0.8037, 0.627, 0.6735], ["Hf", 0.0689, 0.2596, 0.8328], ["O", 0.6696, 0.9467, 0.9071], ["Hf", 0.2208, 0.784, 0.8638], ["O", 0.9271, 0.074, 0.9041], ["Mg", 0.1591, 0.6885, 0.6977], ["O", 0.66, 0.8084, 0.6736], ["O", 0.0949, 0.0091, 0.777], ["Hf", 0.9947, 0.3824, 0.7692], ["O", 0.6391, 0.8237, 0.9575], ["O", 0.6648, 0.1887, 0.8522], ["O", 0.147, 0.0917, 0.8326], ["O", 0.5412, 0.139, 0.909], ["O", 0.1668, 0.3061, 0.958], ["O", 0.3589, 0.9963, 0.8526], ["O", 0.3574, 0.3413, 0.7276], ["O", 0.8613, 0.2, 0.9578], ["Mg", 0.6971, 0.2044, 0.9381], ["Hf", 0.7375, 0.0188, 0.7691], ["Hf", 0.3436, 0.7227, 0.789], ["O", 0.4851, 0.9676, 0.6744], ["O", 0.8336, 0.5029, 0.8418], ["O", 0.5411, 0.6002, 0.8461], ["Hf", 0.3552, 0.0309, 0.9335], ["O", 0.7722, 0.4833, 0.8986], ["Hf", 0.7095, 0.5822, 0.8657], ["O", 0.559, 0.3777, 0.8515], ["O", 0.6764, 0.1413, 0.7914], ["O", 0.1328, 0.5922, 0.7829], ["O", 0.1605, 0.354, 0.6749], ["O", 0.1025, 0.8188, 0.8329], ["Hf", 0.1003, 0.0075, 0.6893], ["Hf", 0.9997, 0.6144, 0.8126], ["O", 0.1949, 0.863, 0.958], ["O", 0.6674, 0.3403, 0.6749], ["Hf", 0.5199, 0.9982, 0.8214], ["Hf", 0.7859, 0.0942, 0.8733], ["O", 0.8024, 0.682, 0.9596], ["Hf", 0.9916, 0.8243, 0.7468], ["O", 0.6326, 0.941, 0.8471], ["O", 0.4146, 0.5834, 0.7897], ["O", 0.9224, 0.1757, 0.7522], ["O", 0.6202, 0.4538, 0.7966], ["O", 0.1869, 0.966, 0.7275], ["O", 0.9346, 0.3255, 0.8127], ["Hf", 0.9436, 0.4648, 0.8827], ["O", 0.337, 0.1659, 0.9618], ["Mg", 0.752, 0.559, 0.7662], ["O", 0.9903, 0.6579, 0.7258], ["Mg", 0.6466, 0.7944, 0.8245], ["O", 0.0603, 0.6859, 0.8958], ["O", 0.8079, 0.9135, 0.7929], ["O", 0.9978, 0.308, 0.8692], ["O", 0.2237, 0.3507, 0.9031], ["O", 0.3263, 0.6524, 0.6767], ["O", 0.4751, 0.4673, 0.675], ["Hf", 0.3244, 0.4827, 0.7032], ["O", 0.3346, 0.25, 0.7869], ["O", 0.8507, 0.4556, 0.7812], ["O", 0.3256, 0.1582, 0.9035], ["O", 0.8265, 0.2618, 0.9043], ["O", 0.3305, 0.9159, 0.7897], ["Hf", 0.8105, 0.8874, 0.9288], ["O", 0.0004, 0.0724, 0.6647], ["Hf", 0.3337, 0.3135, 0.934], ["Hf", 0.1846, 0.2255, 0.7573], ["O", 0.5015, 0.4552, 0.9034], ["O", 0.6779, 0.4869, 0.723], ["O", 0.5064, 0.6517, 0.7189], ["O", 0.3242, 0.8567, 0.9083], ["O", 0.8108, 0.7608, 0.8422], ["Hf", 0.2784, 0.0559, 0.8065], ["O", 0.9381, 0.731, 0.7881], ["O", 0.55, 0.8698, 0.79], ["O", 0.9599, 0.9773, 0.9583], ["O", 0.4918, 0.4707, 0.9593], ["O", 0.0858, 0.1385, 0.7181], ["Hf", 0.5164, 0.8268, 0.7008], ["O", 0.3532, 0.7656, 0.8322], ["O", 0.0748, 0.4775, 0.9166], ["O", 0.9972, 0.5716, 0.9641], ["O", 0.9053, 0.3672, 0.725], ["O", 0.1601, 0.4104, 0.733], ["Hf", 0.4406, 0.4414, 0.8103], ["Hf", 0.6803, 0.522, 0.9351], ["Hf", 0.3802, 0.5074, 0.8789], ["O", 0.1348, 0.3199, 0.7885], ["Hf", 0.3601, 0.9922, 0.7067], ["O", 0.7765, 0.7296, 0.7469], ["Hf", 0.8481, 0.4822, 0.7003], ["Hf", 0.9605, 0.9203, 0.8192], ["O", 0.9091, 0.0651, 0.8411], ["Hf", 0.145, 0.6722, 0.936], ["Hf", 0.9837, 0.2459, 0.7042]]}, "definitions": "The barrier for holes is the channel's valence edge less the insulator's, and that for electrons is the insulator's conduction edge less the channel's. By our own rule, the glass's valence edge passes over one filled level for every 20 anions, which in oxides usually puts it 0.2 to 0.7 eV under the highest, and with nitrogen can put it further. Its conduction edge passes over up to as many empty levels that are spread over fewer than ten atoms.", "run_times": ["r²SCAN and HSE06 on the channel's crystal (4 atoms): 11 s on 16 vCPUs (Intel Xeon).", "melt, quench and vibrations of the glass with PET-MAD, 6 runs (104 atoms): 1,799 to 2,653 s each on 4 vCPUs (AMD EPYC).", "r²SCAN relaxation of the glass in the DFT code, 6 runs (104 atoms): 200 to 712 s each on 16 vCPUs (AMD EPYC).", "levels of the glass in the DFT code, once with HSE06 and twice with dielectric-dependent PBE0, 6 runs (104 atoms): 451 to 629 s each on 16 vCPUs (AMD EPYC).", "melt and quench of the insulator on the channel with PET-MAD, 10 runs (284 atoms): 1,389 to 2,737 s each on 16 vCPUs (AMD EPYC).", "r²SCAN relaxation of the stack in the DFT code, 10 runs (374 atoms): 408 to 1,107 s each on 16 vCPUs (AMD EPYC, Intel Xeon)."]}